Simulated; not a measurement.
{"formula": "La3ScMg2", "space_group": "P4/mmm", "property": "electric field gradients and quadrupole couplings", "method": {"name": "r²SCAN", "program": "dft", "known_error": "In our tests on 74 crystals, none a known magnet or with a U, 83 quadrupole couplings lay typically 10% from the measured ones, but small ones can be far off, and in four salts with nearly degenerate d orbitals Fe's Mössbauer splittings were mostly 1.6 to 3 times too large."}, "notes": ["The gradients are for atoms at rest. Vzz is the tensor's principal value of largest size. A coupling is the size of eQVzz/h, for the isotope's tabulated quadrupole moment Q (Stone, IAEA, INDC(NDS)-0833, 2021). A site's number counts its element's sites in the structure's order.", "The gradients are those of the magnetic state, whose order, uneven filling of the orbitals or slight distortion can give a site a gradient or an asymmetry that the structure's symmetry forbids. Where it makes a site's atoms differ, the largest is given. An NQR line leaves out the hyperfine field of that order, which would split it."], "caution": "Some of these results are doubtful; see the notes after them.", "values": {"sites": {"La1": {"Vzz_1e21_V_per_m2": 0.96, "asymmetry": 0.0, "isotope": "139La", "quadrupole_coupling_size_MHz": 4.78, "highest_NQR_line_MHz": 1.02}, "La2": {"Vzz_1e21_V_per_m2": -2.69, "asymmetry": 0.0, "isotope": "139La", "quadrupole_coupling_size_MHz": 13.4, "highest_NQR_line_MHz": 2.87}, "Sc": {"Vzz_1e21_V_per_m2": 1.54, "asymmetry": 0.0, "Vzz_axis": "along c", "isotope": "45Sc", "quadrupole_coupling_size_MHz": 8.18, "highest_NQR_line_MHz": 1.75}, "Mg": {"Vzz_1e21_V_per_m2": -0.29, "asymmetry": 0.0, "isotope": "25Mg", "quadrupole_coupling_size_MHz": 1.39, "highest_NQR_line_MHz": 0.417}}}, "structure": {"cell": {"a": 3.951, "c": 12.124}, "sites": [["La", "1a", 0, 0, 0], ["La", "2g", 0, 0, 0.3313], ["Sc", "1d", 0.5, 0.5, 0.5], ["Mg", "2h", 0.5, 0.5, 0.1685]], "relaxed_in": "r²SCAN", "starting_structure": "a calculated one from the Alexandria database"}, "ground_state": {"method": "r²SCAN", "program": "dft", "energy_above_hull_meV_per_atom": 46, "magnetic_order": "ferrimagnetic", "kind_of_order_is_decided_in_this_method": false}, "notes_on_the_results": {"notes": ["At La1, La2 and Mg, a coarser mesh of k-points may change the gradient by up to a quarter, or by 0.04 × 10²¹ V/m² where it is small.", "The remaining notes are on the crystal's structure and ground state.", "The magnetic order is undecided, since the lowest states are too close to rank with confidence. DFT often gives a metal weak moments that the real one lacks, so this one's may not be real."]}, "run_times": {"this_property": ["r²SCAN single point with electric field gradients, 2 runs (6 atoms, spin-polarised): 27 s (972 k-points) and 45 s (2,250 k-points) on 16 vCPUs (AMD EPYC)."]}}